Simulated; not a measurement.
{"formula": "Ag7Zn2Al2", "space_group": "Imm2", "property": "electric field gradients and quadrupole couplings", "method": {"name": "r²SCAN", "program": "dft", "known_error": "In our tests on 74 crystals, 83 quadrupole couplings of various elements lay typically 10% from the measured ones, and within 25% four times in five, though small ones can be far off."}, "notes": ["The gradients are for atoms at rest. Vzz is the tensor's principal value of largest size. A coupling is the size of eQVzz/h, for the isotope's tabulated quadrupole moment Q (Stone, IAEA, INDC(NDS)-0833, 2021). A site's number counts its element's sites in the structure's order."], "caution": "Some of these results are doubtful; see the notes after them.", "values": {"sites": {"Ag1": {"Vzz_1e21_V_per_m2": 2.15, "asymmetry": 0.74}, "Ag2": {"Vzz_1e21_V_per_m2": -1.8, "asymmetry": 0.75}, "Ag3": {"Vzz_1e21_V_per_m2": 4.06, "asymmetry": 0.41}, "Ag4": {"Vzz_1e21_V_per_m2": 3.69, "asymmetry": 0.9}, "Zn1": {"Vzz_1e21_V_per_m2": -0.93, "asymmetry": 0.59, "isotope": "67Zn", "quadrupole_coupling_size_MHz": 2.75, "highest_NQR_line_MHz": 0.778}, "Zn2": {"Vzz_1e21_V_per_m2": 0.85, "asymmetry": 0.12, "isotope": "67Zn", "quadrupole_coupling_size_MHz": 2.52, "highest_NQR_line_MHz": 0.753}, "Al": {"Vzz_1e21_V_per_m2": 1.39, "asymmetry": 0.16, "Vzz_axis": "at 59° to its shortest bond (to Ag)", "isotope": "27Al", "quadrupole_coupling_size_MHz": 4.94, "highest_NQR_line_MHz": 1.48}}}, "structure": {"cell": {"a": 4.404, "b": 11.538, "c": 7.156}, "sites": [["Ag", "2a", 0, 0, 0], ["Ag", "4d", 0, 0.1382, 0.3281], ["Ag", "4d", 0, 0.3447, 0.5464], ["Ag", "4d", 0, 0.3607, 0.1389], ["Zn", "2a", 0, 0, 0.6309], ["Zn", "2b", 0, 0.5, 0.8325], ["Al", "4d", 0, 0.2094, 0.843]], "relaxed_in": "r²SCAN", "starting_structure": "a calculated one from the Alexandria database"}, "ground_state": {"method": "r²SCAN", "program": "dft", "energy_above_hull_meV_per_atom": 49, "magnetic_order": "none"}, "notes_on_the_results": {"notes": ["By Löwdin's projections, Al's p orbital along the axis of Vzz holds 0.92 electrons, and the two across it 1.02 each on average. These counts move charge from anions to cations, so they compare only between sites with like neighbours, and to about 0.03 electron. In our tests an imbalance of under 0.2 electron followed the gradient poorly.", "At Ag1, Ag2, Ag3, Ag4, Zn1 and Zn2, a coarser mesh of k-points may change the gradient by up to a quarter, or by 0.04 × 10²¹ V/m² where it is small.", "Where the asymmetry is near 1, Vzz's sign and axis say little."]}, "run_times": {"this_property": ["r²SCAN single point with electric field gradients (11 atoms, 1,080 k-points): 16 s on 16 vCPUs (AMD EPYC).", "r²SCAN single point with electric field gradients (11 atoms, 540 k-points): 53 s on 4 vCPUs (AMD EPYC).", "r²SCAN single point (11 atoms, 540 k-points): 76 s on 4 vCPUs (AMD EPYC).", "Together these used 13 vCPU-minutes."]}}